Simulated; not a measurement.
{"formula": "LaPtF7", "space_group": "P2_1/c", "property": "electric field gradients and quadrupole couplings", "method": {"name": "r²SCAN", "program": "dft", "known_error": "In our tests on 74 crystals, 83 quadrupole couplings of various elements lay typically 10% from the measured ones, and within 25% four times in five, though small ones can be far off."}, "notes": ["The gradients are for atoms at rest. Vzz is the tensor's principal value of largest size. A coupling is the size of eQVzz/h, for the isotope's tabulated quadrupole moment Q (Stone, IAEA, INDC(NDS)-0833, 2021). A site's number counts its element's sites in the structure's order.", "Spin–orbit coupling is left out, which can move the gradients at and beside Pt. In our tests it moved some heavy elements' by next to nothing, and Bi's in Bi₂Se₃ by over half.", "The remaining notes are on the crystal's structure and ground state.", "In our tests on compounds of Rh, Ir, Pd, Pt or Au with oxygen or a halogen, the gap in r²SCAN was typically 30 to 50% narrower than HSE06's, which may itself be too wide.", "With spin–orbit coupling a gap in r²SCAN is usually too narrow, so it needn't be nearer the real one than the gap without."], "caution": "The crystal's structure or ground state is in some doubt; see the notes after the results.", "structure": {"cell": {"a": 9.257, "b": 5.623, "c": 12.416, "beta": 118.45}, "sites": [["La", "4e", 0.1896, 0.2387, 0.2637], ["Pt", "4e", 0.2732, 0.7441, 0.0421], ["F", "4e", 0.0353, 0.7429, 0.9519], ["F", "4e", 0.0376, 0.608, 0.7303], ["F", "4e", 0.2608, 0.5644, 0.1707], ["F", "4e", 0.2717, 0.0337, 0.1262], ["F", "4e", 0.2799, 0.0495, 0.4624], ["F", "4e", 0.2893, 0.5728, 0.4159], ["F", "4e", 0.489, 0.2364, 0.3645]], "relaxed_in": "r²SCAN", "starting_structure": "a guess, made by putting other elements into another crystal's structure, and relaxing or resizing it with learned potentials"}, "values": {"sites": {"La": {"Vzz_1e21_V_per_m2": -9.54, "asymmetry": 0.49, "Vzz_axis": "at 46° to its shortest bond (to F)", "isotope": "139La", "quadrupole_coupling_size_MHz": 47.5, "highest_NQR_line_MHz": 9.93}, "Pt": {"Vzz_1e21_V_per_m2": null}, "F1": {"Vzz_1e21_V_per_m2": 22.3, "asymmetry": 0.08}, "F2": {"Vzz_1e21_V_per_m2": 3.74, "asymmetry": 0.6}, "F3": {"Vzz_1e21_V_per_m2": 21.5, "asymmetry": 0.03}, "F4": {"Vzz_1e21_V_per_m2": 22.1, "asymmetry": 0.07}, "F5": {"Vzz_1e21_V_per_m2": 21.5, "asymmetry": 0.04}, "F6": {"Vzz_1e21_V_per_m2": 22.6, "asymmetry": 0.06}, "F7": {"Vzz_1e21_V_per_m2": 22.2, "asymmetry": 0.02}}}, "ground_state": {"method": "r²SCAN", "program": "dft", "energy_above_hull_meV_per_atom": 0, "magnetic_order": "none"}, "notes_on_the_results": {"notes": ["In 10²¹ V/m², Vzz comes out as −1.08 (asymmetry 0.65) at Pt. That isn't given as a value, since it's what is left of large parts that cancel, on which our codes have disagreed.", "The remaining notes are on the crystal's structure and ground state.", "The ground state's band edges weren't searched for again with spin–orbit coupling, so its gap with that may be too wide."]}, "run_times": {"this_property": ["r²SCAN single point with electric field gradients (36 atoms, 72 k-points): 20 s on 16 vCPUs (AMD EPYC)."]}}